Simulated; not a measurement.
{"formula": "Ba3Sn5", "space_group": "Cmcm", "property": "orbital make-up of the electronic states", "method": {"name": "r²SCAN, with Löwdin's projections of the states", "program": "our DFT code", "known_error": "In our tests on 61 crystals, our DFT code and VASP agreed within 0.05 eV on a centre and 1 point on a share nine times in ten, but another choice of orbitals often changes a share by 10 to 60% of itself, and typically moves a centre by 0.1 eV, or by 0.3 for an early metal's d and 0.7 for a metal's p."}, "notes": ["Our DFT code projects the states on free atoms' orbitals, made orthogonal by Löwdin's method, and our own script averages over energy, so counts and shares are approximate.", "A shell's centre is the mean energy of the middle 80% of its filled states, over all its element's atoms, and its marks are the means around their 10% and 90% points. Its count includes its share of the bonds, so a formally empty shell has one too.", "Energies are from the Fermi level, and states are counted down to −17 eV. A shell may have gaps between its marks, so its centre is a mean and needn't be a level. Weight in a distant band can pull a mark far out, and the centre too.", "Densities of states are of both spins, and are converged to about 5%, except beside narrow peaks and in dips. Those at the Fermi level are averaged over about 0.1 eV, so beside a steep edge they take in its tail.", "The rest of the states lies in shells that aren't named, such as most elements' outer s, or in no orbital, as between the atoms. Most metals' empty p shells aren't projected on, so their neighbours' counts and shares take in part of that weight.", "The empty d shell of Ba is projected on for the shares, and not for the counts.", "The d shell of Ba is wide enough to take in part of the neighbours' states, so its weight at the Fermi level can be too high.", "These states are calculated without spin–orbit coupling, which would split Ba 5p and Sn 5p."], "structure": {"cell": {"a": 11.116, "b": 9.123, "c": 11.231}, "sites": [["Ba", "4c", 0, 0.1506, 0.25], ["Ba", "8e", 0.2946, 0, 0], ["Sn", "4c", 0, 0.5542, 0.25], ["Sn", "8f", 0, 0.194, 0.5618], ["Sn", "8g", 0.1906, 0.7876, 0.25]], "relaxed_in": "r²SCAN", "starting_structure": "a measured one from the Crystallography Open Database"}, "values": {"filled_shells": {"Ba 5p": {"electrons_per_atom": 6.0, "centre_eV": -14.08, "lower_mark_eV": -14.2, "upper_mark_eV": -13.9}, "Sn 5s": {"electrons_per_atom": 1.6, "centre_eV": -7.02, "lower_mark_eV": -9.9, "upper_mark_eV": -3.8}, "Sn 5p": {"electrons_per_atom": 3.1, "centre_eV": -2.25, "lower_mark_eV": -6.7, "upper_mark_eV": -0.7}}, "states_at_the_fermi_level_per_eV_per_atom": 0.46, "mean_states_per_eV_per_atom_in_ranges_from_the_fermi_level": {"−1.5 to 0 eV": 0.51, "−0.3 to 0 eV": 0.51, "0 to 0.3 eV": 0.4, "0 to 1.5 eV": 0.55}, "shares_at_the_fermi_level_percent": {"Sn 5p": 51, "Ba 5d": 41, "Sn 5s": 3, "the rest": 5}, "states_at_the_fermi_level_per_eV_per_atom_of_its_element": {"Ba 5d": 0.51, "Sn 5s": 0.019, "Sn 5p": 0.38}}, "ground_state": {"method": "r²SCAN", "program": "our DFT code", "energy_above_hull_meV_per_atom": 11, "magnetic_order": "none"}, "notes_on_the_results": {"notes": ["Within 1.5 eV of the Fermi level the density of states, per eV and atom and averaged over about 0.1 eV, is highest (0.97) at −1.35 eV. Within 1.5 eV of the Fermi level it is lowest (0.053) at −0.70 eV."]}, "run_times": {"this_property": ["Our DFT code, r²SCAN single point with density of states, 2 runs (16 atoms, 100 k-points, 600-point k-mesh for the density of states): 62 to 66 s each on 16 vCPUs (AMD EPYC).", "Of these, the runs added for the analysis of the shells (methods run: r²SCAN) used 17 vCPU-minutes.", "Of these, the runs added for the analysis of the Fermi level (methods run: r²SCAN) used 18 vCPU-minutes.", "A calculation may also rest on runs that weren't added for it."]}}